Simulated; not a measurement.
{"formula": "RhPSe", "space_group": "P2_1/c", "property": "relaxed structure and formation energy", "method": {"name": "r²SCAN", "program": "dft", "known_error": "On compounds other than oxides and halides in our tests, it missed measured formation enthalpies by 0.06 eV per atom and volumes by 1.6% on average. Its competing phases and elements may have used any of our builds. Put on one zero, their energies agreed within 0.13 meV per atom in nine of ten, but about one magnetic run in fifty ended in another state."}, "notes": ["A learned potential took the relaxation's first steps, and DFT finished it. No distortion of lower symmetry was looked for, except any that an order of spins or orbitals brings, so the crystal may be unstable against one.", "The hull is built from a list of measured and predicted phases of these elements, in the same method. Most of those were relaxed by a learned potential and then loosely by DFT, which in a few left the potential's cell as it was.", "In our tests the cohesive energies of 22 transition metals missed by 0.4 eV per atom on average, and a compound carries its elements' errors in proportion.", "The formation energy is relative to fcc Rh, black P (measured enthalpies usually start from red P or else from white P, which lies higher) and trigonal Se."], "caution": "Some of these results are doubtful; see the notes after them.", "values": {"formation_energy_eV_per_atom": -0.735, "energy_above_hull_meV_per_atom": 22, "cohesive_energy_eV_per_atom": 4.52, "band_gap_eV": 0.51, "gap_is_direct": false, "least_direct_gap_eV": 1.07, "density_g_per_cm3": 6.91, "volume_Å3_per_atom": 17.04, "magnetic_order": "none", "dimensions_of_bonding": 3, "is_polar": false, "nearest_neighbours_Å": {"Rh–P": 2.31, "P–Se": 2.33}, "neighbours": {"Rh": "3 P (1 at 2.31, 1 at 2.33 and 1 at 2.34 Å) and 3 Se (1 at 2.49, 1 at 2.55 and 1 at 2.58 Å) [RhP₃Se₃ octahedron, angles 80 to 99°]", "P": "3 Rh (1 at 2.31, 1 at 2.33 and 1 at 2.34 Å) and 1 Se at 2.33 Å", "Se": "1 P at 2.33 Å and 3 Rh (1 at 2.49, 1 at 2.55 and 1 at 2.58 Å)"}, "shortest_distances_of_other_pairs_Å": {"Rh–Rh": 3.55}, "lowest_mixture_of_other_formulas": [{"formula": "RhP2", "space_group": "P2_1/c", "share_of_atoms": 0.5, "formation_energy_eV_per_atom": -0.741, "structure_is_from": "the Materials Project"}, {"formula": "RhSe2", "space_group": "Pnma", "share_of_atoms": 0.5, "formation_energy_eV_per_atom": -0.517, "structure_is_from": "the Materials Project"}], "energy_above_that_mixture_meV_per_atom": -107}, "measured": ["Measured on RhPSe (pyrite-type derivative): density 7.26 g/cm³ (298 K, ordered, X-ray density)."], "structure": {"cell": {"a": 6.047, "b": 5.832, "c": 5.96, "beta": 103.38}, "sites": [["Rh", "4e", 0.2316, 0.0166, 0.244], ["P", "4e", 0.138, 0.1185, 0.856], ["Se", "4e", 0.3415, 0.619, 0.1611]], "relaxed_in": "r²SCAN", "before_relaxation": {"source": "a calculated one from the Alexandria database", "space_group": "P2_1/c", "cell": {"a": 6.075, "b": 5.864, "c": 5.994, "beta": 102.96}, "sites": [["Rh", "4e", 0.2319, 0.0166, 0.244], ["P", "4e", 0.1374, 0.1191, 0.8566], ["Se", "4e", 0.3421, 0.6192, 0.1599]]}}, "notes_on_the_results": {"notes": ["With a gap as narrow as this crystal's, r²SCAN can put the wrong valley lowest, as it does in Ge.", "Through its 3 Se, Rh shares an edge with 1 Rh, and corners with 4 Rh (Rh–Se–Rh 117 to 118°). That count leaves out P.", "The crystal lies 22 meV per atom above another structure of this formula, one from Alexandria in space group Pca2_1. That structure has a formation energy of −0.757 eV per atom and 16.5 Å³ per atom, and is listed with 12 atoms in its primitive cell. On its own mesh of k-points, that structure's gap is 1.3 eV in r²SCAN.", "Another structure of this formula, one from the Materials Project in space group P2_13, lies 2 meV per atom below the crystal, which counts as a tie, and its volume is about 3% smaller.", "No moments survive from a start with parallel spins.", "The band gap is indirect, from a point near k = (0.41, 0, −0.41) to a point near k = (0.54, 0.45, −0.4). The least direct gap lies at a point near k = (0.49, 0, −0.35). Here k is in the reciprocal axes of the conventional cell.", "At its size, the gap in r²SCAN is typically 20 to 40% too narrow, by our tests, and can be under half the real one."]}, "run_times": {"relaxation_and_ground_state": ["The learned potential PET-MAD, first guess at the structure, which DFT may not use (12 atoms): 15 s on 4 vCPUs (AMD EPYC).", "r²SCAN single point, 3 runs (12 atoms): from 16 s (40 k-points, spin-polarised) to 31 s (200 k-points) on 4 vCPUs (Intel Xeon), summing to 78 s.", "r²SCAN relaxation (12 atoms, 90 k-points, 5 steps): 4 s on 16 vCPUs (AMD EPYC).", "r²SCAN single point with band energies, 3 runs (12 atoms, 120 k-points): from 5 s (bands at 65 k-points) to 23 s (bands at 53 k-points) on 16 vCPUs, summing to 36 s.", "Together these used 17 vCPU-minutes."]}}